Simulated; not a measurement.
{"formula": "Sr5SnS6", "space_group": "C2/m", "property": "Mössbauer parameters", "of": {"nucleus": "119Sn"}, "method": {"name": "r²SCAN+rVV10", "program": "dft", "known_error": "In our tests its isomer shifts missed 27 measured ones by 0.12 mm/s on average, and its splittings were typically a quarter off, and too large for tin(II)."}, "notes": ["The parameters are for atoms at rest. Velocities are for the γ ray of 23.87 keV. The splitting has the sign of eQVzz, for the excited level's tabulated quadrupole moment Q of −132 mb (Stone, IAEA, INDC(NDS)-0833, 2021).", "The isomer shift is against CaSnO₃ or SnO₂, from the density at the nucleus by a straight line that is fitted to the measured shifts of 27 sites. How well it ranks similar crystals hasn't been tested.", "Spin–orbit coupling is left out, which can move the gradients at and beside Sn. In our tests it moved some heavy elements' by next to nothing, and Bi's in Bi₂Se₃ by over half.", "The remaining notes are on the crystal's structure and ground state.", "The gap in r²SCAN+rVV10 is typically 20 to 30% too narrow, by our tests."], "values": {"sites": {"Sn": {"isomer_shift_mm_per_s": 4.09, "quadrupole_splitting_mm_per_s": 0.0, "Vzz_1e21_V_per_m2": 0.049, "asymmetry": 0.62, "Vzz_axis": "towards a neighbouring S"}}}, "structure": {"cell": {"a": 7.336, "b": 12.705, "c": 7.334, "beta": 109.46}, "sites": [["Sr", "2a", 0, 0, 0], ["Sr", "4g", 0, 0.3346, 0], ["Sr", "4h", 0, 0.1669, 0.5], ["Sn", "2d", 0, 0.5, 0.5], ["S", "4i", 0.2512, 0, 0.7485], ["S", "8j", 0.2488, 0.3342, 0.7492]], "relaxed_in": "r²SCAN+rVV10", "starting_structure": "a calculated one from the Alexandria database"}, "ground_state": {"method": "r²SCAN+rVV10", "program": "dft", "energy_above_hull_meV_per_atom": 31, "magnetic_order": "none"}, "notes_on_the_results": {"notes": ["By Löwdin's projections, Sn's valence shell holds 1.88 s and 1.50 p electrons, of which the p orbital along the axis of Vzz holds 0.50 electrons, and the two across it 0.50 each on average. These counts move charge from anions to cations, so they compare only between sites with like neighbours, and to about 0.03 electron. In our tests an imbalance of under 0.2 electron followed the gradient poorly. In a few test crystals an s electron was worth about +3.6 mm/s of shift, and a p electron −0.4."]}, "run_times": {"this_property": ["r²SCAN+rVV10 single point with electric field gradients (12 atoms, 5×5×5 k-mesh): 9 s on 16 vCPUs (AMD EPYC).", "r²SCAN+rVV10 single point (12 atoms, 5×5×5 k-mesh): 8 s on 16 vCPUs (AMD EPYC).", "Together these used 4.5 vCPU-minutes."]}}